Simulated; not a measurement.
{"formula": "Na2PuTe3", "space_group": "C2/m", "property": "magnetic ground state among collinear orders", "method": {"name": "r²SCAN+rVV10", "program": "dft", "known_error": "On compounds of Ce, Yb and the actinides in our tests, it told rightly whether a magnet has a net moment or is an antiferromagnet in 29 of 41, and gave moments to 30 of 43 that have no magnetic order."}, "notes": ["The moments are spins alone, and a site's is that within a sphere whose radius is about 0.4 of its atom's shortest bond.", "A label such as Te1 counts that element's sites, in the structure's order.", "The values with spin–orbit coupling rest on a further run, with no atom moved and the spins started along c. All the others leave it out. A small change in an actinide's spin doesn't show that the coupling matters little.", "A partly filled 5f shell has several states in r²SCAN, and a calculation can end in one that is up to 0.1 eV per atom above the lowest, with another gap and another ranking of the magnetic orders.", "The moments on plutonium are the spins alone, without the orbital moment, which opposes the spin and is usually as large or larger. The real moments on plutonium, and their order, may be quite different, or they may vanish. With five 5f electrons plutonium's real moment is about 1 μB at most, and with six it is zero, so a larger spin here doesn't mean a larger real moment.", "The ground state's band edges weren't searched for again with spin–orbit coupling, so its gap with that may be too wide. The ground state's two gaps alone don't show whether spin–orbit coupling has inverted the bands."], "caution": "Some of these results are doubtful; see the notes after them.", "values": {"magnetic_order": "antiferromagnetic", "kind_of_order_is_decided_in_this_method": true, "net_moment_μB_per_formula_unit": 0.0, "site_moments_μB": {"Pu": [4.53, -4.53], "Te1": [0.13, -0.13], "Te2": [0.16, -0.16]}, "with_spin_orbit": {"sizes_of_spin_moments_μB": {"Pu": 4.3, "Te": {"from": 0.1, "to": 0.13}}}, "without_it_on_the_same_k_points": {"sizes_of_spin_moments_μB": {"Pu": 4.53, "Te": {"from": 0.13, "to": 0.16}}}, "list_of_orders": [{"order": "the ground state's order (spins opposed in none of the Pu–Pu pairs at 4.46 Å, none at 4.53 Å and all at 7.72 Å)", "energy_meV_per_magnetic_atom": -6.0}, {"order": "parallel spins", "energy_meV_per_magnetic_atom": 0}, {"order": "spins opposed in none of the Pu–Pu pairs at 4.46 Å, all at 4.53 Å and all at 7.72 Å", "energy_meV_per_magnetic_atom": 2.1}, {"order": "spins opposed in none of the Pu–Pu pairs at 4.46 Å, all at 4.53 Å and none at 7.72 Å", "energy_meV_per_magnetic_atom": 3.0}, {"order": "spins opposed in all of the Pu–Pu pairs at 4.46 Å, none at 4.53 Å and none at 7.72 Å", "energy_meV_per_magnetic_atom": 16.0}]}, "structure": {"cell": {"a": 7.706, "b": 13.56, "c": 7.748, "beta": 109.84}, "sites": [["Na", "2a", 0, 0, 0], ["Na", "2d", 0, 0.5, 0.5], ["Na", "4g", 0, 0.3402, 0], ["Pu", "4h", 0, 0.1672, 0.5], ["Te", "4i", 0.2292, 0, 0.7356], ["Te", "8j", 0.2463, 0.1753, 0.2636]], "relaxed_in": "r²SCAN+rVV10", "starting_structure": "a calculated one from the Alexandria database"}, "ground_state": {"method": "r²SCAN+rVV10", "program": "dft", "energy_above_hull_meV_per_atom": 32}, "notes_on_the_results": {"notes": ["By their coarse meshes of k-points, the list's energies can be several meV off.", "Spins are parallel out to 7.71 Å, and opposed in all of the Pu–Pu pairs at 7.72 Å and in all at 7.75 Å. The spins form alternating (001) layers, 7.3 Å apart.", "This is the lowest state found from ten collinear starts. The list's distances and energies, per Pu, are from rougher runs with fewer k-points, on the structure relaxed from parallel spins. With the full k-points, and relaxed only where that promised a gain, this state lies 5.8 meV per Pu below parallel spins. Relaxing this order promised next to no gain, so its structure is the one to which the parallel start relaxed. The list leaves out further states, from +4.2 up.", "A run with spin–orbit coupling can settle in several states, so it was started both afresh and from the saved density of a run without the coupling. The start from the density gives the values with the coupling, since it ended 8 meV per Pu atom below the fresh start, which had a gap of 0.16 eV. These starts can't rule out a still lower state. Each run that read the density was on the DFT code, and its time includes a repeat of the run that saved it.", "In r²SCAN+rVV10, a gap as narrow as this crystal's is often half the real one, or less."]}}